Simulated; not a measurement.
{"film": "MoSi2", "face": "tetragonal MoSi₂(112)", "precursor": "Mo(PF3)6", "co_reactants": ["SiHCl3", "H2"], "about": "A calculated cycle of thermal atomic layer deposition (ALD), in growth on one face of the film itself, so it says nothing of nucleation on another material. Its values are calculated, and use a measurement only where they say so. The precursor and the process may never have been tried, and volatility wasn't calculated. * marks an adsorbed species, (g) a gas and (s) a solid. Formulas show which atoms are joined, and no multiple bonds.", "caveat": "In rev-vdW-DF2's tests of this slab with Cl, CO and an adatom, a finer k-mesh than the energies' moved an energy of adsorption by up to 0.02 eV (1.8%), a wider cell (where the site was the same) by 0.03 eV (2.3%), and more held layers by 0.09 eV (7.4%), where the percentages are of those energies' mean size. Its outer atoms shift off their symmetric places, in patterns that lie within 0.02 eV a cell of one another. The film is taken to be this form of the crystal, though it may grow in another, or be amorphous.", "series": ["Thermal ALD on tetragonal MoSi₂(112) with SiHCl3 and then H2, in which the metal's precursor changes", "Thermal ALD on tetragonal MoSi₂(112) from Mo(PF3)6, in which the co-reactant changes", "Thermal ALD from Mo(PF3)6 and SiHCl3 and then H2, in which the film or its face changes"], "conditions": "Mo(PF3)6 at 10 Pa for 2 s, then SiHCl3 at 100 Pa for 10 s, then H2 at 100 Pa for 10 s, each followed by 5 s in vacuum.", "method": {"slab": "The slab was cut from the crystal at rev-vdW-DF2's lattice (a = 3.215, c = 7.867 Å), and is 8.3 Å thick, with its lowest 57% of atoms held and Si outermost. In rev-vdW-DF2 it had the lowest surface energy of 19 endings of 9 low-index faces that aren't polar, each in its smallest cell, at chemical potentials midway between those of the film's equilibria with its two neighbouring solids.", "dft": "Plane-wave PAW DFT in our DFT code. Each adsorbed fragment and each step was calculated alone on a slab about 11 to 14 Å wide. Learned potentials proposed poses and paths, and rev-vdW-DF2 gave the structures and the adsorbates' harmonic vibrations. r²SCAN+rVV10, optB88-vdW and RPBE are single points on those. optB88-vdW is close kin to rev-vdW-DF2, so their agreement shows little. RPBE has no dispersion, and can leave a molecule unbound on those structures, which acts as a false barrier to its landing, so its kinetics means little for bulky precursors.", "network": "The steps were listed by rule: the loss of each ligand, the scissions of small fragments, chosen transfers of H and of ligands, and the ways to volatile products. A step outside that list may be faster. A metal complex or silane that any of our cycles doses is taken only in the pose in which it lands, even where a step makes it on the face. Some have a form that is lower by 0.2 to about 2 eV, so such a step can be far too slow.", "rates": "Harmonic transition-state theory, on the adsorbates' own modes less a saddle's lowest, with those under 50 cm⁻¹ raised to that, and ideal gases with their full entropy. There's no tunnelling, and equivalent paths count once. Diffusion and a molecule's landing in its adsorbed state are assumed to have no barrier. An atom joins or leaves a solid, with no barrier, as a bare adatom. On a flat face a lone one usually lies well above the solid, so the last ligand may leave more easily at a real step or island. A metal atom can also do so with one of the face's O, as at a kink, and in a further run with one halogen. Either can give etching, which may or may not be real. Where DFT's layers of a compound film's own elements, or of Al or Zn, gather into islands, atoms also pass straight between those and the solids, which can speed etching as well as growth, though a step's values are a lone adatom's. Other atoms first have to leave theirs.", "simulation": "Our own mean-field rate equations, with 15 sites a nm² and nothing fitted to measurements, ran from the clean face for up to 100 cycles. Residues can go on building up for thousands, so even a growth that isn't marked as still changing may later fall, or stop. By-products never return, one with a metal, Si or B but no C or H leaves no faster than its vapour pressure in that functional allows (where it isn't also a reactant, and the calculated solids and 100 Pa of O2 can make it up; RPBE's is often many powers of ten above the others', and can give false etching), and the face keeps its structure. In a cycle, residues stay on top and block the face, and a solid that their chemical potentials favour is only noted. The precursor was also run by itself, on the steps that all its cycles on this face share, and once more with its metal's carbides, nitrides, oxides and phosphides free to grow and one atomic layer of the film within reach. Any carbon of its own can also become graphite, with no barrier, in a third such run, and in no other. In those three its own O, and its N except on a nitride, are crowded as its other fragments are. No other solid has a surface of its own, so the model can miss the growth of an oxide that ends a real window. The cycles ended sooner only where they repeated exactly, or were very slow to integrate. Any others are marked as still changing if their deposit varied by over 5% plus 0.005 atoms a nm² in the last 30, unless they swing. A swing's mean can depend on the time steps. The metal and each calculated compound of the film's two elements can grow, with no barrier to nucleation or to mixing, though a bare metal atom reaches a compound only through its pure solid, and one atomic layer of the earlier film can react in each cycle, or in the whole of a reactant's run by itself. Many windows rest on that depth. Si or B that nothing takes up stays adsorbed, so its dose limits itself by assumption. Bare foreign adatoms that are under 1e-20 a site name no solid, unless the face also holds islands of them, or bare carbon chains.", "crowding": "A fragment's binding weakens as in DFT's layers of it, or of one with the same two or more atoms other than H, and steeply beyond the densest, which a small cell can make too sharp for a large ligand. Any other, and NH3, is raised by the layer's spreading pressure times its van der Waals footprint, and if it's volatile by at most its binding. Any attraction in DFT's layers is left out, unless single atoms gather into islands. A gas with a calculated vapour pressure counts as volatile above 1e-4 Pa, a sharp switch that can itself start or stop the growth. Only this cycle's own layers lend their curves, so another cycle on this face may crowd the same fragment differently. A molecule that may lie on top of the layer takes almost no room, so one that evaporates slowly can pile up past a layer. A metal complex's saddle is raised as its reactants are, and any other by the mean of its two sides. There are no hydrogen bonds between unlike species, so NH3 and H2O are hindered too much. In 5678 of our rev-vdW-DF2 calculations of a fragment or a saddle in a layer of another, made after this rule was chosen, the mean rise was 0.52 eV, and 0.80 eV by this rule, whose mean error was 0.50 eV (77% of the rises' mean size). 40% of those layers were of O, CO, Cl or F, and 75% on pure metals. A full layer can jam, since a step's products need their whole size in it, which can give a false lack of growth. Growth can be very sensitive to those sizes: making one residue 7% smaller cut one cycle's a hundredfold, and giving fragments that differ only in H their own sizes, in place of one, moved some onsets by over 200 K, in several functionals alike. The model also assumes that H crowds only H, that bare metal atoms crowd only each other, that a co-reactant's own O, N, halogen, Si, B, Al or Zn species crowd only each other (but for O beside a halide or oxide precursor), and that all the rest crowd each other. In DFT's layers those groups do crowd each other. The assumption stands in for a real layer's defects and for reactions on top of it, so the groups' amounts can add up to more than a real face holds. One further run has a single group."}, "checks_against_measurements": ["This model missed our pass mark against published processes (70% of each outcome right, and temperatures within 50 K, better than guessing their median and 75% in order). So did an earlier version, whose cases guided its changes. It ran at its own doses, on flat faces, and is fitted to no case, but wasn't built blind to any. Growth counted, self-limited or not, at any temperature that the paper tried, unless one foreign solid stayed favoured. The figures are rev-vdW-DF2's. Its new cases are too few for a pass. Of 6 processes that grew the metal, it grew it in 3, but all of those are just old cases with one more dose. In 6 that grew an oxide or a nitride, it grew no metal, but nothing else either. For 7 precursors, its temperatures of decomposition were a mean 219 K from the published ones (42% of the absolute temperature; +162 K with its sign), or 120 K (23%; +40 K) if their carbon can become graphite, against 85 K for guessing their median. Many of the published ones are only upper bounds, and one is disputed. On the old cases, which are no test of the changes, it grew the metal in 19 of the 24 that did (RPBE in 4, and rev-vdW-DF2 in 2 if every adsorbate crowds every other), and wrongly in 3 of the 11 that didn't. It was off by 78 K (16%; +58 K) in 18 lowest reported temperatures of growth, against 47 K for guessing, and by 267 K (50%; +255 K) in 8 of decomposition, or 126 K (24%; +37 K) with graphite, against 86 K. Temperatures outside 50 to 650 °C count as those ends, and without graphite 9 of the 15 precursors didn't decompose below 650 °C. Most of the processes that grew the metal burn the ligands of Ru, Rh or Ir, and none confirms the model's growth from a chloride, or of a silicide or an aluminide.", "Against the tabulated enthalpies of 26 whole reactions of 12 precursors (halides, carbonyls and RuO₄), for each molecule of precursor, the mean absolute error was 1.57 eV (47% of the mean size) in rev-vdW-DF2, 1.59 (47%) in r²SCAN+rVV10, 1.94 (57%) in optB88-vdW and 1.76 (52%) in RPBE. Every one was too far uphill in every method, so the methods' spread doesn't show this error. VASP repeated three of them in all but RPBE, and was a further 0.05 to 0.36 eV uphill (2% to 13% of the error). In rev-vdW-DF2, 93 differences between them of over 0.3 eV (5.1 on average) were 15% off, and 95% had the right sign. So rev-vdW-DF2 missed our pass mark (0.5 eV and 15%). For 3 that burn two precursors' ligands, the mean absolute error was 5.53 eV (8.9% of the mean size) in rev-vdW-DF2, 4.46 (7.1%) in r²SCAN+rVV10, 5.67 (9.1%) in optB88-vdW and 4.88 (7.8%) in RPBE. So rev-vdW-DF2 missed our pass mark (the same).", "Against 15 barriers of small molecules on Ru, Rh, Ir and NiAl, derived from measurements (three are those of functionals that match molecular beams, one of them RPBE), the mean absolute error was 0.41 eV (46% of the mean size) in rev-vdW-DF2, 0.50 (55%) in r²SCAN+rVV10, 0.35 (39%) in optB88-vdW and 0.16 (18%) in RPBE. On average rev-vdW-DF2 put the 7 from the gas 0.56 eV (77%) too low, the 5 splittings on the surface 0.29 eV (31%) too low and the 3 recombinations 0.28 eV (22%) too high. In rev-vdW-DF2, 29 differences between them of over 0.2 eV (0.87 on average) were 58% off, and 86% had the right sign. So rev-vdW-DF2 missed our pass mark (0.2 eV and 25%, with differences under 50% off and 85% right in sign). RPBE met it. Trends between faces are barely tested. No measured case had a halogen, a precursor or a large ligand, or was on Mo or a silicide.", "Against 9 binding energies of H, O and small molecules on Ru, Rh and Ir, derived from measurements, the mean absolute error was 0.33 eV (29% of the mean size) in rev-vdW-DF2, 0.49 (43%) in r²SCAN+rVV10, 0.33 (29%) in optB88-vdW and 0.29 (25%) in RPBE. In rev-vdW-DF2, all of them were too strong. RPBE's error is mostly that of NH₃ and two alkanes, which it binds too weakly or not at all. In rev-vdW-DF2, 7 differences between them of over 0.2 eV (0.61 on average) were 25% off, and 100% had the right sign. So rev-vdW-DF2 missed our pass mark (0.2 eV and 25%, with differences under 50% off and 85% right in sign). Trends between faces are barely tested. No measured case had a halogen, a precursor or a large ligand, or was on Mo or a compound."], "this_network": {"fragments": 63, "steps": {"with a saddle": 69, "with no saddle on their lowest proposed path": 4, "with an estimated top": 2, "dropped, since a fragment of theirs falls apart by itself": 2}, "layers": 11}, "how_steps_are_given": "Each functional's list is the reaction energy and the barrier (electronic, in eV), and log10 of the rate constant per second at 200, 300 and 400 °C. All are for the bare face, and count from reactants that lie apart, so crowding changes them. A rate is the constant times each reactant's coverage, and a landing's is for one site at its dose's pressure. The bonds and the prefactor are rev-vdW-DF2's, and the prefactor goes with the electronic barrier at 300 °C. The lists of fastest steps rank only scissions, chosen transfers and desorption, and not additions or most other reverse steps, which may be faster.", "cycle": {"simulation": "rev-vdW-DF2's at 400 °C", "outcome": "no growth of MoSi2", "route": "A closed route for one unit of film, which doesn't run at any useful rate. It's pieced together from the commonest steps in any of that simulation's cycles, with a preference for taking up a co-reactant and for ordinary by-products.", "net": {"reaction": "Mo(PF3)6(g) + 2 SiHCl3(g) + 2 H2(g) → MoSi2(s) + 6 PF3(g) + 6 HCl(g)", "electronic energy, and free energy at 200, 300 and 400 °C with each gas at 1 bar, in eV": {"rev-vdW-DF2": [6.08, 0.34, -0.76, -1.84], "r²SCAN+rVV10": [7.6, 1.87, 0.77, -0.32], "optB88-vdW": [6.77, 1.04, -0.06, -1.15], "RPBE": [4.73, -1.01, -2.11, -3.19]}, "agreement": "The functionals disagree on the sign at 300 °C, where they differ by up to 2.88 eV, or 311% of its mean size.", "by_other_methods": {"about": "Enthalpy at 298 K, partly from measurement. The gases and the solid's free atoms are in each method, in Gaussians, with rev-vdW-DF2's vibrations. The atoms condense by their elements' measured enthalpies of sublimation (CRC Handbook, 2000), and a compound forms from its elements in rev-vdW-DF2. It has no spin–orbit coupling, whose lowering of a heavy atom would put deposition further downhill. No rate or simulation uses it. Against the tabulated enthalpies of 12 reductions of gaseous halides and oxides by H₂, the mean absolute error was 0.46 eV (20% of the mean size) in ωB97M-V, 0.55 (23%) in ωB97M(2) and 0.35 (15%) in CCSD(T). So ωB97M-V missed our pass mark (0.5 eV and 15%). On the 26 reactions by which the slabs' methods were checked, the mean absolute error was 0.72 eV (21% of the mean size) in ωB97M-V, 0.85 (25%) in ωB97M(2) and 0.32 (9.4%) in CCSD(T). On the 3 that burn ligands, the mean absolute error was 1.68 eV (2.7% of the mean size) in ωB97M-V, 1.68 (2.7%) in ωB97M(2) and 0.32 (2.1%) in CCSD(T) (on the 1 that gave a value). No scored case had Rh or Ir.", "enthalpy_at_25_°C_eV": {"ωB97M-V": 5.39, "ωB97M(2)": 5.99}}}, "doses": [{"dose": "Mo(PF3)6", "sum": "3/7 MoSi2(s) + Mo(PF3)6(g) → 2/7 Mo5Si3(s) + 6 PF3(g)", "steps": [{"step": "Mo(PF3)6(g) → Mo(PF3)6*", "rev-vdW-DF2": [-0.51, 0.0, 3.5, 2.9, 2.4], "r²SCAN+rVV10": [-0.64, 0.0, 3.5, 3.5, 3.4], "optB88-vdW": [-0.73, 0.0, 3.5, 3.5, 3.4], "RPBE": [0.34, 0.34, -5.5, -4.6, -3.9]}, {"step": "Mo(PF3)6* → Mo(PF3)5* + PF3*", "rev-vdW-DF2": [-0.23, 1.35, -1.1, 1.4, 3.1], "r²SCAN+rVV10": [-0.14, 1.48, -2.5, 0.2, 2.1], "optB88-vdW": [-0.24, 1.25, 0.0, 2.2, 3.9], "RPBE": [0.88, 1.63, -4.1, -1.1, 1.0], "bonds_at_the_saddle": "Mo–P 3.65 Å", "log10_prefactor": 13.2}, {"step": "Mo(PF3)5* → Mo(PF3)4* + PF3*", "rev-vdW-DF2": [-0.02, 1.31, 0.4, 2.8, 4.5], "r²SCAN+rVV10": [-0.2, 1.44, -1.0, 1.7, 3.5], "optB88-vdW": [0.2, 1.29, 0.6, 3.0, 4.7], "RPBE": [0.41, 1.07, 3.0, 4.9, 6.3], "bonds_at_the_saddle": "Mo–P 3.96 Å", "log10_prefactor": 14.3}, {"step": "Mo(PF3)4* → Mo(PF3)3* + PF3*", "rev-vdW-DF2": [-0.57, 0.35, 9.9, 10.5, 11.0], "r²SCAN+rVV10": [-0.57, 0.46, 8.8, 9.6, 10.2], "optB88-vdW": [-0.41, 0.31, 10.3, 10.9, 11.2], "RPBE": [-0.42, 0.23, 11.2, 11.6, 11.9], "bonds_at_the_saddle": "Mo–P 3.11 Å", "log10_prefactor": 13.6}, {"step": "Mo(PF3)3* → Mo(PF3)2* + PF3*", "rev-vdW-DF2": [0.2, 0.89, 4.8, 6.4, 7.5], "r²SCAN+rVV10": [0.29, 1.1, 2.5, 4.5, 6.0], "optB88-vdW": [0.21, 0.82, 5.5, 7.0, 8.1], "RPBE": [0.09, 0.76, 6.1, 7.5, 8.5], "bonds_at_the_saddle": "Mo–P 3.10 Å", "log10_prefactor": 14.2}, {"step": "Mo(PF3)2* → Mo(PF3)* + PF3*", "rev-vdW-DF2": [1.3, 1.4, -0.6, 1.8, 3.6], "r²SCAN+rVV10": [1.39, 1.6, -2.6, 0.3, 2.4], "optB88-vdW": [1.31, 1.37, -0.8, 1.7, 3.5], "RPBE": [1.33, 1.33, -0.9, 1.6, 3.4], "bonds_at_the_saddle": "Mo–P 3.56 Å", "log10_prefactor": 14.2}, {"step": "Mo(PF3)* → Mo* + PF3*", "rev-vdW-DF2": [1.21, 1.36, -0.5, 1.9, 3.6], "r²SCAN+rVV10": [1.28, 1.59, -3.1, -0.1, 2.0], "optB88-vdW": [1.22, 1.29, -0.5, 1.9, 3.5], "RPBE": [1.43, 1.43, -2.8, 0.0, 1.9], "bonds_at_the_saddle": "Mo–P 3.99 Å", "log10_prefactor": 13.8}, {"step": "PF3* → PF3(g)", "times": "6", "rev-vdW-DF2": [0.4, 0.4, 13.0, 13.1, 13.1], "r²SCAN+rVV10": [0.6, 0.6, 11.4, 12.3, 12.9], "optB88-vdW": [0.38, 0.38, 13.0, 13.1, 13.1], "RPBE": [-0.29, 0.0, 13.0, 13.1, 13.1], "log10_prefactor": 16.6}, {"step": "Mo* → Mo(s)", "reaction_energy_eV": {"rev-vdW-DF2": -0.7, "r²SCAN+rVV10": -0.64, "optB88-vdW": -0.71, "RPBE": -0.48}}, {"step": "5/7 MoSi2(s) → 1/7 Mo5Si3(s) + Si*", "times": "3/5", "reaction_energy_eV": {"rev-vdW-DF2": 0.59, "r²SCAN+rVV10": 0.69, "optB88-vdW": 0.53, "RPBE": 0.58}}, {"step": "5/3 Mo(s) + Si* → 1/3 Mo5Si3(s)", "times": "3/5", "reaction_energy_eV": {"rev-vdW-DF2": -1.03, "r²SCAN+rVV10": -1.2, "optB88-vdW": -0.97, "RPBE": -1.04}}]}, {"dose": "SiHCl3", "sum": "2/7 Mo5Si3(s) + 2 SiHCl3(g) → 10/7 MoSi2(s) + 2 HCl(g) + 4 Cl*", "steps": [{"step": "SiHCl3(g) → SiHCl3*", "times": "2", "rev-vdW-DF2": [-0.4, 0.0, 4.8, 4.8, 4.7], "r²SCAN+rVV10": [-0.41, 0.0, 4.8, 4.8, 4.8], "optB88-vdW": [-0.5, 0.0, 4.8, 4.8, 4.8], "RPBE": [0.22, 0.22, -1.1, -0.4, 0.1]}, {"step": "SiHCl3* → SiCl3* + H*", "times": "2", "rev-vdW-DF2": [-1.22, 0.5, 7.3, 8.1, 8.7], "r²SCAN+rVV10": [-1.36, 0.59, 6.3, 7.3, 8.0], "optB88-vdW": [-1.21, 0.55, 6.8, 7.7, 8.3], "RPBE": [-1.19, 0.67, 5.4, 6.6, 7.4], "bonds_at_the_saddle": "Si–H 1.60 Å", "log10_prefactor": 12.5}, {"step": "SiCl3* → SiCl2* + Cl*", "times": "2", "rev-vdW-DF2": [-0.32, 0.23, 10.1, 10.5, 10.8], "r²SCAN+rVV10": [-0.35, 0.3, 9.3, 9.8, 10.2], "optB88-vdW": [-0.26, 0.34, 8.8, 9.5, 9.9], "RPBE": [-0.12, 0.61, 6.0, 7.1, 7.9], "bonds_at_the_saddle": "Cl–Si 2.62 Å", "log10_prefactor": 12.5}, {"step": "SiCl2* → SiCl* + Cl*", "times": "2", "rev-vdW-DF2": [-0.26, 0.29, 9.4, 10.0, 10.4], "r²SCAN+rVV10": [-0.31, 0.37, 8.6, 9.3, 9.8], "optB88-vdW": [-0.18, 0.32, 9.1, 9.7, 10.1], "RPBE": [-0.37, 0.32, 9.2, 9.8, 10.2], "bonds_at_the_saddle": "Cl–Si 2.32 Å", "log10_prefactor": 12.6}, {"step": "SiCl* → Cl* + Si*", "times": "2", "rev-vdW-DF2": [-0.59, 0.3, 9.5, 10.1, 10.4], "r²SCAN+rVV10": [-0.56, 0.52, 7.2, 8.1, 8.8], "optB88-vdW": [-0.61, 0.23, 10.3, 10.7, 11.0], "RPBE": [-0.62, 0.35, 9.0, 9.6, 10.1], "bonds_at_the_saddle": "Si–Cl 2.22 Å", "log10_prefactor": 12.7}, {"step": "1/7 Mo5Si3(s) + Si* → 5/7 MoSi2(s)", "times": "2", "reaction_energy_eV": {"rev-vdW-DF2": -0.59, "r²SCAN+rVV10": -0.69, "optB88-vdW": -0.53, "RPBE": -0.58}}, {"step": "Cl* + H* → HCl*", "times": "2", "rev-vdW-DF2": [1.75, 1.96, -7.1, -3.6, -1.1], "r²SCAN+rVV10": [1.94, 2.19, -9.5, -5.5, -2.7], "optB88-vdW": [1.8, 2.05, -8.0, -4.3, -1.7], "RPBE": [1.74, 2.02, -7.7, -4.0, -1.5], "bonds_at_the_saddle": "Cl–H 1.47 Å", "log10_prefactor": 13.7}, {"step": "HCl* → HCl(g)", "times": "2", "rev-vdW-DF2": [0.27, 0.27, 11.5, 11.9, 12.1], "r²SCAN+rVV10": [0.29, 0.29, 11.3, 11.7, 12.0], "optB88-vdW": [0.3, 0.3, 11.2, 11.6, 11.9], "RPBE": [-0.01, 0.0, 13.0, 13.1, 13.1], "log10_prefactor": 14.2}]}, {"dose": "H2", "sum": "2 H2(g) + 4 Cl* → 4 HCl(g)", "steps": [{"step": "H2(g) → H2*", "times": "2", "rev-vdW-DF2": [-0.06, 0.0, 5.8, 5.7, 5.7], "r²SCAN+rVV10": [-0.06, 0.0, 5.8, 5.7, 5.7], "optB88-vdW": [-0.08, 0.0, 5.8, 5.7, 5.7], "RPBE": [0.02, 0.02, 5.8, 5.7, 5.7]}, {"step": "H2* → 2 H*", "times": "2", "rev-vdW-DF2": [-0.98, 0.7, 3.0, 4.2, 4.9], "r²SCAN+rVV10": [-1.19, 0.66, 3.4, 4.5, 5.2], "optB88-vdW": [-1.0, 0.76, 2.4, 3.6, 4.5], "RPBE": [-0.97, 0.78, 2.2, 3.4, 4.3], "bonds_at_the_saddle": "H–H 0.95 Å", "log10_prefactor": 10.3}, {"step": "Cl* + H* → HCl*", "times": "4", "values": "as above"}, {"step": "HCl* → HCl(g)", "times": "4", "values": "as above"}]}]}, "competing_reactions": {"fastest_steps_of_each_reactant_and_ligand": {"Mo(PF3)6*": [{"step": "Mo(PF3)6* → Mo(PF3)6(g)", "rev-vdW-DF2": [0.51, 0.51, 12.9, 13.1, 13.1], "r²SCAN+rVV10": [0.64, 0.64, 11.6, 12.5, 13.1], "optB88-vdW": [0.73, 0.73, 10.6, 11.7, 12.5], "RPBE": [-0.34, 0.0, 13.0, 13.1, 13.1], "log10_prefactor": 17.6}, {"step": "Mo(PF3)6* → Mo(PF3)5* + PF3*", "values": "as above"}], "SiHCl3*": [{"step": "SiHCl3* → SiHCl3(g)", "rev-vdW-DF2": [0.4, 0.4, 12.3, 12.8, 13.1], "r²SCAN+rVV10": [0.41, 0.41, 12.2, 12.7, 13.1], "optB88-vdW": [0.5, 0.5, 11.2, 11.9, 12.4], "RPBE": [-0.22, 0.0, 13.0, 13.1, 13.1], "log10_prefactor": 16.3}, {"step": "SiHCl3* → SiCl3* + H*", "values": "as above"}, {"step": "SiHCl3* → SiHCl2* + Cl*", "rev-vdW-DF2": [-1.3, 0.56, 6.7, 7.7, 8.3], "r²SCAN+rVV10": [-1.4, 0.69, 5.3, 6.5, 7.4], "optB88-vdW": [-1.29, 0.65, 5.8, 6.9, 7.7], "RPBE": [-1.25, 0.81, 4.0, 5.5, 6.5], "bonds_at_the_saddle": "Cl–Si 2.26 Å", "log10_prefactor": 12.6}], "H2*": [{"step": "H2* → H2(g)", "rev-vdW-DF2": [0.06, 0.06, 11.5, 11.4, 11.4], "r²SCAN+rVV10": [0.06, 0.06, 11.5, 11.5, 11.4], "optB88-vdW": [0.08, 0.08, 11.3, 11.3, 11.2], "RPBE": [-0.02, 0.0, 12.3, 12.1, 12.0], "log10_prefactor": 12.0}, {"step": "H2* → 2 H*", "values": "as above"}], "PF3*": [{"step": "PF3* → PF3(g)", "values": "as above"}, {"step": "PF3* → PF2* + F*", "rev-vdW-DF2": [-1.21, 0.04, 12.2, 12.2, 12.3], "r²SCAN+rVV10": [-1.17, 0.08, 11.7, 11.9, 12.0], "optB88-vdW": [-1.32, 0.05, 12.0, 12.1, 12.2], "RPBE": [-1.53, 0.04, 12.2, 12.2, 12.3], "bonds_at_the_saddle": "P–F 1.75 Å", "log10_prefactor": 12.6}]}, "the_precursor_alone": {"about": "One dose and purge of the precursor on the clean face at 400 °C, in rev-vdW-DF2's simulation.", "gases_given_off_less_taken_up_per_nm2": {}, "left_on_each_nm2": {}}, "by_thermodynamics": {"about": "Each reactant's most favourable overall reaction by itself or with the film, whatever its rate, among the calculated solids and this network's gases, by rev-vdW-DF2's free energy at 300 °C.", "Mo(PF3)6": {"reaction": "9/4 MoSi2(s) + Mo(PF3)6(g) → 11/4 MoP2(s) + 1/2 MoP(s) + 9/2 SiF4(g)", "electronic energy, and free energy at 200, 300 and 400 °C with each gas at 1 bar, in eV": {"rev-vdW-DF2": [-14.17, -16.69, -17.16, -17.63], "r²SCAN+rVV10": [-14.27, -16.79, -17.26, -17.73], "optB88-vdW": [-14.75, -17.27, -17.74, -18.21], "RPBE": [-13.53, -16.05, -16.52, -16.99]}, "agreement": "The functionals agree on the sign at 300 °C, where they differ by up to 1.22 eV, or 7% of its mean size."}, "SiHCl3": {"reaction": "SiHCl3(g) → 1/4 Si(s) + 3/4 SiCl4(g) + 1/2 H2(g)", "electronic energy, and free energy at 200, 300 and 400 °C with each gas at 1 bar, in eV": {"rev-vdW-DF2": [-0.01, -0.08, -0.09, -0.1], "r²SCAN+rVV10": [0.0, -0.07, -0.08, -0.09], "optB88-vdW": [0.0, -0.06, -0.07, -0.09], "RPBE": [0.08, 0.01, 0.0, -0.01]}, "agreement": "The functionals disagree on the sign at 300 °C, where they differ by up to 0.09 eV."}, "H2": "none"}, "decomposition_in_the_gas": {"method": "Single points in Gaussian bases in our DFT code, on PBE0-D3(BJ) structures, for the single steps that a search with the learned potential OrbMol-v2 found likeliest. Saddles have transition-state theory's rates, and bonds that break without one a ceiling, from rejoining at every collision. The rates are for 10 Pa of the vapour in 100 Pa of N2, and are forward ones alone, so less is lost where the products rejoin. Surfaces, chains and routes of several steps aren't counted, and can be far faster. Against 5 measured rates of silanes' and aluminium alkyls' eliminations at high pressure, the rates were off by a mean factor of 18.1 in ωB97M-V, 19.8 in PBE0-D3(BJ) and 86.0 in r²SCAN-D4. As free-energy barriers, in ωB97M-V, 8 differences between them of over 0.2 eV (0.68 on average) were 29% off, and 100% had the right sign. So ωB97M-V missed our pass mark (tenfold, with differences under 50% off and 85% right in sign). No transition metal's rate was checked, nor the slowing at low pressure. These rates aren't in the simulation.", "Mo(PF3)6": {"fastest_at_400_°C": "Mo(PF3)6 → Mo(PF3)5 + PF3", "log10 of a ceiling on the calculated channels' forward rate per second at 200, 300 and 400 °C": {"ωB97M-V": [0.9, 4.5, 6.5], "PBE0-D3(BJ)": [0.1, 3.7, 6.2], "r²SCAN-D4": [0.7, 4.3, 6.5], "ωB97M(2)": [-0.1, 3.6, 6.1]}}, "SiHCl3": {"fastest_at_400_°C": "SiHCl3 → SiCl2 + HCl", "log10 of the calculated channels' forward rate per second at 200, 300 and 400 °C": {"ωB97M-V": [-18.0, -12.5, -8.6], "PBE0-D3(BJ)": [-16.2, -11.0, -7.4], "r²SCAN-D4": [-15.6, -10.5, -7.0], "ωB97M(2)": [-18.8, -13.1, -9.2], "CCSD(T)": [-18.4, -12.8, -8.9]}}, "H2": {"fastest_at_400_°C": "H2 → 2 H", "log10 of a ceiling on the calculated channels' forward rate per second at 200, 300 and 400 °C": {"ωB97M-V": [-39.8, -31.6, -25.8], "PBE0-D3(BJ)": [-38.0, -30.1, -24.5], "r²SCAN-D4": [-39.4, -31.3, -25.6], "ωB97M(2)": [-39.8, -31.6, -25.8], "CCSD(T)": [-40.2, -31.9, -26.1]}}}}, "simulated_growth": {"about": "Simulated every 25 °C. Growth is the metal's atoms a nm² in the last cycle, and counts from 0.15. It's unlimited, as in chemical vapour deposition, if it's over 30 or if a dose of the precursor by itself still deposits over a quarter as much after 200 to 1,900 s of it, on the shared steps, which lack any traps or routes that this cycle's add. That deposit may then still be changing, by tenfold or more. What one reactant deposits otherwise is named at about that share, and etching is a net loss of the metal. Such rates assume an endless supply of gas. Self-limited growth needn't be saturated, since the cycle may clear the residues that stop a reactant by itself. A window is where growth is self-limited, the metal's share of the deposit is within 9 at.% of the film's, the precursor doesn't go on depositing with its residues, and no foreign solid is named. One is named only if it's favoured at the end of every dose (in unlimited growth, of the precursor's), among the elements and the incomplete set of compounds, nearly all binary, that were calculated. The face also has to hold over one atom a nm² of each of its foreign elements, even if only in whole ligands, so a solid may be favoured within a window too. Of several, the one that gains most for each of its atoms is named, though another may be more stable. All four functionals put every checked deposition from a halide, a carbonyl or RuO4 too far uphill, by about half of its enthalpy's mean size, so a lack of growth, or etching, may be false even where they agree.", "rev-vdW-DF2": {"outcomes": {"50 to 650 °C": "no growth of MoSi2"}, "°C": [100, 150, 200, 250, 300, 350, 400], "Mo in a cycle": [0, 0, 0, 0, 0, 0, 0], "Si in a cycle": [0, 0, 0, 0, 0, 0, 0], "Mo from the precursor alone": [0, 0, 0, 0, 0, 0, 0], "at_400_°C_where_the_cycles_give_no_growth": {"left_on_each_nm2": {"Cl*": 2.7, "Si*": 0.29, "H*": 0.086}, "most_limiting_step": "Mo(PF3)6* → Mo(PF3)5* + PF3*, in the dose and purge of Mo(PF3)6. Its barrier on the bare face is 1.35 eV. Made ten times faster both ways, it raises the growth a few cycles later from 7.5e-07 to 7.5e-06, the most of 22 tried that pile up no residue. Over the last 20 of 200 more cycles the mean growth is 7.5e-06 with that haste, and 7.5e-07 without."}}, "r²SCAN+rVV10": {"outcomes": {"50 to 650 °C": "no growth of MoSi2"}, "°C": [100, 150, 200, 250, 300, 350, 400], "Mo in a cycle": [0, 0, 0, 0, 0, 0, 0], "Si in a cycle": [0, 0, 0, 0, 0, 0, 0], "Mo from the precursor alone": [0, 0, 0, 0, 0, 0, 0], "at_400_°C_where_the_cycles_give_no_growth": {"left_on_each_nm2": {"Si*": 2.4, "Cl*": 2.4, "H*": 0.65}, "most_limiting_step": "Mo(PF3)6* → Mo(PF3)5* + PF3*, in the dose and purge of Mo(PF3)6. Its barrier on the bare face is 1.48 eV. Made ten times faster both ways, it raises the growth a few cycles later from 7.1e-07 to 7.1e-06, the most of 23 tried that pile up no residue. Over the last 20 of 200 more cycles the mean growth is 7.1e-06 with that haste, and 7.1e-07 without."}}, "optB88-vdW": {"outcomes": {"50 to 650 °C": "no growth of MoSi2"}, "°C": [100, 150, 200, 250, 300, 350, 400], "Mo in a cycle": [0, 0, 0, 0, 0, 0, 0], "Si in a cycle": [0, 0, 0, 0, 0, 0, 0], "Mo from the precursor alone": [0, 0, 0, 0, 0, 0, 0], "still_changing_in_the_last_cycle": "500 °C", "at_400_°C_where_the_cycles_give_no_growth": {"left_on_each_nm2": {"Cl*": 4.0, "H*": 0.25}, "most_limiting_step": "Mo(PF3)6* → Mo(PF3)5* + PF3*, in the dose and purge of Mo(PF3)6. Its barrier on the bare face is 1.25 eV. Made ten times faster both ways, it raises the growth a few cycles later from 0.00018 to 0.0018, the most of 18 tried that pile up no residue. Over the last 20 of 200 more cycles the mean growth is 0.0013 with that haste, and 0.00017 without."}}, "RPBE": {"outcomes": {"50 to 650 °C": "no growth of MoSi2"}, "°C": [100, 150, 200, 250, 300, 350, 400], "Mo in a cycle": [0, 0, 0, 0, 0, 0, 0], "Si in a cycle": [0, 0, 0, 0, 0, 0, 0], "Mo from the precursor alone": [0, 0, 0, 0, 0, 0, 0], "at_400_°C_where_the_cycles_give_no_growth": {"left_on_each_nm2": {"H*": 0.22}, "most_limiting_step": "None was confirmed. Making Cl* + H* → HCl* ten times faster both ways raises the growth a few cycles later from 5e-07 to 1.7e-06, the most of 12 tried that pile up no residue, but that gain fades. Over the last 20 of 200 more cycles the mean growth is 7e-09 with that haste, and 5.7e-08 without. No other step was followed so long."}}, "rev-vdW-DF2, if every adsorbate crowds every other": {"50 to 650 °C": "no growth of MoSi2"}, "rev-vdW-DF2, if a metal atom can join or leave the film with one halogen, as at a kink": {"50 to 650 °C": "no growth of MoSi2"}}, "one_simulated_cycle": {"about": "Cycle 100 of rev-vdW-DF2's simulation at 400 °C, on each nm². Only the largest amounts are given.", "doses": [{"dose": "Mo(PF3)6", "gases_given_off_less_taken_up": {"H2(g)": 0.019, "HCl(g)": 0.015}, "left_after_its_purge": {"Cl*": 2.6, "Si*": 0.29}, "change_in_solids": {}}, {"dose": "SiHCl3", "gases_given_off_less_taken_up": {"SiHCl3(g)": -1.1, "SiCl2(g)": 1.1, "H2(g)": 0.4, "HCl(g)": 0.27}, "left_after_its_purge": {"Cl*": 3.5, "Si*": 0.31}, "change_in_solids": {}}, {"dose": "H2", "gases_given_off_less_taken_up": {"HCl(g)": 0.8, "H2(g)": -0.42, "SiCl2(g)": 0.023}, "left_after_its_purge": {"Cl*": 2.7, "Si*": 0.29, "H*": 0.086}, "change_in_solids": {}}]}, "simulated_window_up_to_400_°C": {"rev-vdW-DF2": "none", "r²SCAN+rVV10": "none", "optB88-vdW": "none", "RPBE": "none", "agreement": "No functional has one.", "rev-vdW-DF2, if every adsorbate crowds every other": "none", "rev-vdW-DF2, if a metal atom can join or leave the film with one halogen, as at a kink": "none"}}